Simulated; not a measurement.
{"formula": "RbTlF4", "space_group": "Pbcm", "property": "large polarons", "method": {"name": "r²SCAN, by Fröhlich's model and Feynman's solution of it, from the band masses, the Born charges and the vibrations at Γ", "program": "dft", "known_error": "In our tests on six simple semiconductors and halides, the electrons' coupling lay within 20% of the value that follows from measurements in five (listed by Devreese, arXiv:cond-mat/0004497) and was half of it in CuCl (whose measured phonon we took from memory), and holes, edges of d or f bands and compounds of Pb, Bi or Po weren't tested."}, "notes": ["Spin–orbit coupling is left out. Where an edge is made of the levels of Tl, other than s levels, it can change that carrier's mass severalfold, and the other values change with the mass.", "Masses are in electron masses, at the polar phonons' energy from each band edge, and α is the Fröhlich coupling. The model leaves out short-range forces, which can trap a carrier whatever its α.", "Here k is in the reciprocal vectors of the cell that is given.", "The remaining notes are on the crystal's structure and ground state.", "The crystal's relaxation began in space group Pca2_1 with 24 atoms in the primitive cell, and ended within 0.03 Å of the higher symmetry of space group Pbcm.", "The gap of a halide in r²SCAN is typically 25 to 35% too narrow, by our tests."], "caution": "Some of these results are doubtful; see the notes after them.", "values": {"electron_frohlich_coupling": null, "electron_polaron_binding_meV": null, "electron_polaron_mass_m_e": null, "hole_frohlich_coupling": null, "hole_polaron_binding_meV": null, "hole_polaron_mass_m_e": null, "mean_longitudinal_polar_phonon_meV": null}, "structure": {"cell": {"a": 6.226, "b": 8.295, "c": 8.429}, "sites": [["Rb", "4d", 0.4841, 0.1892, 0.25], ["Tl", "4a", 0, 0, 0], ["F", "4c", 0.1417, 0.25, 0], ["F", "4d", 0.1132, 0.5258, 0.25], ["F", "8e", 0.3017, 0.5772, 0.5671]], "relaxed_in": "r²SCAN", "starting_structure": "a calculated one from the Materials Project"}, "ground_state": {"method": "r²SCAN", "program": "dft", "energy_above_hull_meV_per_atom": 0, "magnetic_order": "none"}, "notes_on_the_results": {"notes": ["A vibration at Γ is too near zero to tell whether the crystal would distort. It lies at 21i cm⁻¹, and its kinetic energy is 91% F.", "ε∞ is 2.37. What follows is for the undistorted crystal, and leaves out any vibration that stays imaginary with the long wave's own field. By the others, 1/ε∞ − 1/ε₀, as a mean over directions, is 0.304. The longitudinal polar modes that screen most lie between 13 and 63 meV. One mean stands for them only roughly. Of all this, only ε∞ counts as a value.", "Electrons, at Γ: the conductivity mass is 0.73, and α uses ⟨√m⟩² = 0.73. Summed over the polar modes, α is 5.95, and with a mean phonon of 29 meV the length √(ħ/2mω) is 13.5 Å. The polaron is bound by 191 meV, and its mass is 4.9. The polaron's binding and mass are unsure, since so strongly coupled a carrier may well trap itself and hop, which a large polaron's model doesn't describe. None of these numbers for the electrons counts as a value, since the crystal may distort.", "Holes, at the zone-boundary point k = (0.5, 0, 0): the conductivity mass is 2.6, and α uses ⟨√m⟩² = 2.7. Summed over the polar modes, α is 11.39, and with a mean phonon of 29 meV the length √(ħ/2mω) is 7.0 Å. The polaron is bound by 476 meV, and its mass is 720. The polaron's binding and mass are unsure, since so strongly coupled a carrier may well trap itself and hop, which a large polaron's model doesn't describe. None of these numbers for the holes counts as a value, since the crystal may distort.", "The remaining notes are on the crystal's structure and ground state.", "Learned potentials relaxed some other structures of this formula and put them higher, and DFT didn't calculate them, so one may still be lower."]}, "run_times": {"this_property": ["r²SCAN DFPT Γ-point phonons, permittivity and Born charges with their ground state (24 atoms, 24 k-points, further k-points of its own for the field's response): 93 s on 16 vCPUs (AMD EPYC).", "r²SCAN single point with band energies, 2 runs (24 atoms, 24 k-points, bands at 56 k-points): 22 to 26 s each on 16 vCPUs (AMD EPYC).", "Together these used 38 vCPU-minutes."]}}